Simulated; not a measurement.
{"formula": "BiSCl", "space_group": "Pnma", "property": "relaxed structure and ground state", "method": {"name": "vdW-DF-cx", "program": "VASP 6.6.1", "in_general": "The crystal is relaxed with density functional theory in VASP, a plane-wave PAW code, using vdW-DF-cx, a nonlocal van der Waals functional, with spin. DFT starts from a learned potential's guess (PET-MAD or PET-OMat) where that lies near the starting structure, and from the starting structure too where the guess goes far. A few collinear magnetic orders are tried wherever a moment survives, and the relaxation keeps the starting symmetry unless such an order lowers it. All this is at 0 K, for perfectly ordered crystals, without zero-point energy, spin–orbit coupling or a Hubbard U. VASP gives the energies, forces and stresses, and our own optimiser moves the atoms and the cell, with the stress corrected for the finite cutoff.", "caveats": ["Spin–orbit coupling, which is left out, may narrow this gap. In our tests on 266 insulators with bismuth, pooled over methods from PBE and r²SCAN to hybrids and G₀W₀, it took 0.45 eV off the gap in the median, and up to 1.7."]}, "structure": {"cell": {"a": 7.756, "b": 3.97, "c": 9.829}, "sites": [["Bi", "4c", 0.1436, 0.25, 0.1346], ["S", "4c", 0.3207, 0.25, 0.4484], ["Cl", "4c", 0.0185, 0.25, 0.689]], "relaxed_in": "vdW-DF-cx", "starting_structure": "a measured one from the Crystallography Open Database", "before_relaxation": {"space_group": "Pnma", "cell": {"a": 7.751, "b": 3.995, "c": 9.992}, "sites": [["Bi", "4c", 0.1397, 0.25, 0.1323], ["S", "4c", 0.3214, 0.25, 0.4514], ["Cl", "4c", 0.0194, 0.25, 0.6927]]}}, "values": {"volume_Å3_per_atom": 25.22, "density_g_per_cm3": 6.07, "formation_energy_eV_per_atom": -0.763, "band_gap_eV": 1.76, "least_direct_gap_eV": 1.86, "magnetic_order": "none"}, "measured": ["Measured at an unlisted temperature: a = 7.751 Å, b = 3.995 Å and c = 9.992 Å (Voutsas and Rentzeperis, Zeitschrift für Kristallographie 152, 109, 1980; COD 8103601). The relaxed volume is 2.2% smaller. In the measured cell, the relaxed fractional coordinates put every atom within 0.04 Å of its measured place."], "notes_on_the_results": {"notes": ["Relaxed BiSCl: space group Pnma, 12 atoms in the primitive cell, 25.22 Å³ per atom, 6.07 g/cm³", "Neighbours: Bi has 4 S (1 at 2.63, 2 at 2.71 and 1 at 3.38 Å) and 4 Cl (2 at 2.92 and 2 at 3.33 Å). S has 4 Bi (1 at 2.63, 2 at 2.71 and 1 at 3.38 Å). Cl has 4 Bi (2 at 2.92 and 2 at 3.33 Å, the nearest two 86° apart). The shortest Bi–Bi distance is 3.97 Å.", "The strongest bonds, judged by their lengths, form chains, and the shortest contact between those is S–Cl at 3.33 Å.", "Formation energy: −0.763 eV per atom, from rhombohedral Bi (space group R-3m), orthorhombic S₈ (space group Fddd) and Cl₂ molecules.", "Magnetism: no moments survive from a start with parallel spins.", "Band gap (vdW-DF-cx): 1.76 eV, indirect, from a point near k = (0, 0.17, 0) to Γ. At their nearest, the two edges' k-points lie 0.26 Å⁻¹ apart. The least direct gap is 1.86 eV, at Γ. Spin–orbit coupling, which is left out, may narrow this gap. In our tests on 266 insulators with bismuth, pooled over methods from PBE and r²SCAN to hybrids and G₀W₀, it took 0.45 eV off the gap in the median, and up to 1.7. Here k is in the reciprocal axes of the conventional cell."]}, "run_times": {"this_calculation": ["VASP, vdW-DF-cx single point (12 atoms, 16 k-points, spin-polarised, light settings): 80 s on 16 vCPUs (AMD EPYC).", "The learned potential PET-OMat, finite-difference Hessian to precondition DFT's relaxation, 2 runs (12 atoms): 12 s each on 4 vCPUs (AMD EPYC).", "VASP, vdW-DF-cx relaxation, 2 runs (12 atoms): 5.3 min (72 k-points, 3 steps) and 6.4 min (16 k-points, 8 steps) on 16 vCPUs (AMD EPYC).", "VASP, vdW-DF-cx single point with band energies (12 atoms, 36 k-points, bands at 109 k-points): 4.0 min on 16 vCPUs (AMD EPYC).", "Together these used 4.6 vCPU-hours."]}}